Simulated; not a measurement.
{"formula": "Ba2VO4", "space_group": "I4/mmm", "property": "orbital make-up of the electronic states", "method": {"name": "r²SCAN+U (U = 1 eV on V), with Löwdin's projections of the states", "program": "our DFT code", "known_error": "In our tests on eleven compounds of Cr to Ni, VASP's U, which acts on other orbitals than our DFT code's, gave the d states 1 to 9 points more of the valence edge, in one made the lowest empty state another band's, and moved the d states' centre up by up to 0.4 eV and the anion's p down by up to 0.6 in the five where those were compared, while another choice of orbitals often changes a share by 10 to 60% of itself."}, "notes": ["Our DFT code projects the states on free atoms' orbitals, made orthogonal by Löwdin's method, and our own script averages over energy, so counts and shares are approximate.", "A shell's centre is the mean energy of the middle 80% of its filled states, over all its element's atoms, and its marks are the means around their 10% and 90% points. Its count includes its share of the bonds, so a formally empty shell has one too.", "What a shell has below the lowest energy that is counted, as in the 2s bands of N, O and F, is left out, so its count can be short.", "Energies are from the valence-band top, and states are counted down to −12 eV, or −17 for Ba 5p. A shell may have gaps between its marks, so its centre is a mean and needn't be a level. Weight in a distant band can pull a mark far out, and the centre too.", "The U lowers the filled states of the shell that it acts on and raises the empty ones, so these figures depend on its size.", "The shares of the highest filled and the lowest empty state are means over any states that are degenerate with them. Those within 0.3 eV can differ, since a flatter band nearby can outweigh that state.", "The rest of the states lies in shells that aren't named, such as most elements' outer s, or in no orbital, as between the atoms. Most metals' empty p shells aren't projected on, so their neighbours' counts and shares take in part of that weight.", "The empty d shell of Ba is projected on for the shares, and not for the counts.", "The d shell of Ba is wide enough to take in part of the neighbours' states, so its weight in the filled states can be too high.", "These states are calculated without spin–orbit coupling, which would split Ba 5p.", "The remaining notes are on the crystal's structure and ground state.", "r²SCAN+U can choose the wrong magnetic order, or give one to a crystal that really has none.", "A U can give moments to a compound with one d electron that really has none, as it does the metal SrVO₃, and VO₂, whose ions really pair."], "caution": "The crystal's structure or ground state is in some doubt; see the notes after the results.", "structure": {"cell": {"a": 4.037, "c": 13.047}, "sites": [["Ba", "4e", 0, 0, 0.3596], ["V", "2a", 0, 0, 0], ["O", "4c", 0, 0.5, 0], ["O", "4e", 0, 0, 0.1441]], "relaxed_in": "r²SCAN+U (U = 1 eV on V)", "starting_structure": "a calculated one from the Alexandria database"}, "values": {"filled_shells": {"Ba 5p": {"electrons_per_atom": 5.8, "centre_eV": -11.98, "lower_mark_eV": -12.4, "upper_mark_eV": -10.8}, "V 3d": {"electrons_per_atom": 2.9, "centre_eV": -3.49, "lower_mark_eV": -4.9, "upper_mark_eV": -0.3}, "O 2p": {"electrons_per_atom": 5.1, "centre_eV": -3.13, "lower_mark_eV": -4.8, "upper_mark_eV": -1.7}}, "shares_within_0.3_eV_of_the_valence_band_top_percent": {"V 3d": 63, "O 2p": 32, "Ba 5d": 3, "the rest": 2}, "shares_within_0.3_eV_of_the_conduction_band_bottom_percent": {"V 3d": 74, "O 2p": 18, "Ba 5d": 6, "the rest": 2}, "shares_of_the_highest_filled_state_percent": {"V 3d": 62, "O 2p": 34, "Ba 5d": 3, "the rest": 1}, "shares_of_the_lowest_empty_state_percent": {"V 3d": 67, "Ba 5d": 16, "O 2p": 16, "the rest": 1}}, "ground_state": {"method": "r²SCAN+U", "program": "our DFT code", "energy_above_hull_meV_per_atom": 21, "magnetic_order": "antiferromagnetic"}, "notes_on_the_results": {"notes": ["The highest energy at which Ba 5p holds most of the states is −11.59 eV, and the next band begins 5.70 eV above that.", "The remaining notes are on the crystal's structure and ground state.", "The crystal lies 21 meV per atom above another structure of this formula, one from the Materials Project in space group P2_1/c.", "The lowest calculated mixture of competing phases rests on the fitted energy of V, with which that metal's compounds are usually off by 0.1 eV for each of its atoms, and seldom by over 0.3. Alloys and other metal-rich compounds of V are left out in r²SCAN+U, and one of them might lower the mixture.", "The electrons with a U may settle in several states, and this is the lowest that a search found in this cell."]}, "run_times": {"this_property": ["Our DFT code, r²SCAN+U single point with density of states, 2 runs (14 atoms, 5×5×5 k-mesh, 1,210-point k-mesh for the density of states, spin-polarised): 45 to 50 s each on 16 vCPUs (AMD EPYC).", "Of these, the runs added for the analysis of the shells (methods run: r²SCAN+U) used 13 vCPU-minutes.", "Of these, the runs added for the analysis of the band edges (methods run: r²SCAN+U) used 12 vCPU-minutes.", "A calculation may also rest on runs that weren't added for it."]}}